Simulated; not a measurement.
{"series": "Capture at the (-2/-3) level of Be_Ga in zinc-blende GaAs, alone and with a neighbouring defect", "what_changes": "the neighbour", "about": "These values are gathered from the members' own records, and the series may have further members that aren't given here. A pair of members is compared in the methods that have both. The methods disagree on it if two put it in opposite orders, each by more than any stated margin, and it's otherwise too close to tell if one is within that margin. Signs are counted likewise. A percentage is null where the mean size is within the margin. Agreement between methods doesn't show that they're right.", "quantities": [{"quantity": "the level above the valence band, in eV", "methods_and_checks": ["DFT, in supercells of 120 to 224 sites, with the screened hybrid HSE06, r²SCAN with 1/ε∞ of exact exchange (DD-r²SCAN), the middle-range hybrid HISS and plain r²SCAN. Each has its own band edges and its own curves, along the line between the two charges' minima. A small v is a vacancy. HSE06's levels passed their lab check, missing 55 measured ones, mostly in Si, Ge and GaN, by 0.13 eV on average (10% of the gap), while HISS's and r²SCAN's failed it. HSE06's differences within a host missed by 0.14 eV, nearly their own mean size, its only three in oxides were about 0.4 eV too shallow, and no gate oxide or silicon nitride was checked."], "members": [{"member": "Be_Ga–v_Ga", "note": "Its own record has further notes.", "HSE06": 0.67, "HISS": 0.88, "r²SCAN": 0.53}, {"member": "Be_Ga–Cu_Ga", "note": "Its own record has further notes.", "HSE06": 0.84, "DD-r²SCAN": 0.88, "HISS": 0.95, "r²SCAN": 0.72}]}, {"quantity": "the mean of the two charges' relaxation energies, in eV", "methods_and_checks": ["DFT, in supercells of 120 to 224 sites, with the screened hybrid HSE06, r²SCAN with 1/ε∞ of exact exchange (DD-r²SCAN), the middle-range hybrid HISS and plain r²SCAN. Each has its own band edges and its own curves, along the line between the two charges' minima. A small v is a vacancy. These missed their lab check: 20 in HSE06, mostly in GaN, were too large by 0.17 eV on average (53% of their mean), as an offset and not a factor, though changes within a host were good to 28%."], "members": [{"member": "Be_Ga–v_Ga", "note": "Its own record has further notes. DD-r²SCAN's rests on an extended curve."}, {"member": "Be_Ga–Cu_Ga", "note": "Its own record has further notes."}]}, {"quantity": "the classical barrier to capturing an electron, in eV, where the level is in the gap and the curves give one under 2.5", "methods_and_checks": ["DFT, in supercells of 120 to 224 sites, with the screened hybrid HSE06, r²SCAN with 1/ε∞ of exact exchange (DD-r²SCAN), the middle-range hybrid HISS and plain r²SCAN. Each has its own band edges and its own curves, along the line between the two charges' minima. A small v is a vacancy. These missed their lab check: half of 16 in HSE06 were 0.12 to 2.3 eV where the measured activation energy is under 0.09, so a high one doesn't show that the real capture is slow."], "members": [{"member": "Be_Ga–v_Ga", "note": "Its own record has further notes. HSE06's, DD-r²SCAN's and HISS's rest on an extended curve."}, {"member": "Be_Ga–Cu_Ga", "note": "Its own record has further notes.", "r²SCAN": 0.05}]}, {"quantity": "the classical barrier to capturing a hole, in eV, where the level is in the gap and the curves give one under 2.5", "methods_and_checks": ["DFT, in supercells of 120 to 224 sites, with the screened hybrid HSE06, r²SCAN with 1/ε∞ of exact exchange (DD-r²SCAN), the middle-range hybrid HISS and plain r²SCAN. Each has its own band edges and its own curves, along the line between the two charges' minima. A small v is a vacancy. These missed their lab check: half of 16 in HSE06 were 0.12 to 2.3 eV where the measured activation energy is under 0.09, so a high one doesn't show that the real capture is slow."], "members": [{"member": "Be_Ga–v_Ga", "note": "Its own record has further notes. HSE06's is 0.7 to 1.1, by where the extension begins. DD-r²SCAN's and r²SCAN's rest on an extended curve."}, {"member": "Be_Ga–Cu_Ga", "note": "Its own record has further notes. HSE06's, DD-r²SCAN's, HISS's and r²SCAN's rest on an extended curve."}]}]}